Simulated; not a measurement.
{"formula": "SnI2O6F2", "space_group": "P2_1", "property": "one free layer's structure and bands, and the energy to peel it off the crystal", "method": {"name": "r²SCAN+rVV10, with HSE06 for the gap that is marked so", "program": "dft", "known_error": "In our tests its exfoliation energies lay within the wide scatter of measurements for three crystals and 35% under the one measurement for a fourth, the gaps of 11 monolayers were on average a fifth narrower than tunnelling spectra give on a substrate (which itself narrows them), and the ionisation energies of three dichalcogenides were within 0.15 eV of the usual values on a substrate, so that with the narrow gaps their affinities came out 0.4 to 0.6 eV too large, while wide-gap BN's ionisation energy was 1.5 eV too small. Those tests were all without HSE06."}, "notes": ["Here k is in the reciprocal vectors of the layer's cell.", "The layer's other figures leave out spin–orbit coupling.", "The shortest contact between the crystal's layers is I–F.", "The layer was relaxed with about 14 Å of vacuum between its images, keeping its symmetry, and wasn't tested for distortions or unstable vibrations. Its cell is converged to about 0.3% by its stress, with any steps made between relaxations in fixed cells.", "The space group and the ground state are the bulk crystal's, as are the sizes of the errors in the later notes, though their warnings about the method hold for the layer too.", "The remaining notes are on the crystal's structure and ground state.", "The gap in r²SCAN+rVV10 is typically 20 to 30% too narrow, by our tests."], "caution": "Some of these results are doubtful; see the notes after them.", "structure": {"free_layer": {"layer_group_in_its_standard_setting": "p-1", "cell": {"a": 5.459, "b": 6.1, "gamma": 105.44}, "columns": ["element", "x", "y", "height_Å"], "atoms": [["Sn", 0.5, 0.5, 0.0], ["I", 0.1089, 0.8515, -1.114], ["I", 0.8911, 0.1485, 1.114], ["O", 0.3526, 0.6938, -1.286], ["O", 0.8377, 0.5978, -1.027], ["O", 0.8347, 0.0806, -0.641], ["O", 0.1653, 0.9194, 0.641], ["O", 0.1623, 0.4022, 1.027], ["O", 0.6474, 0.3062, 1.286], ["F", 0.3932, 0.249, -1.301], ["F", 0.6068, 0.751, 1.301]], "relaxed_in": "r²SCAN+rVV10"}, "bulk_crystal": {"cell": {"a": 5.421, "b": 9.868, "c": 6.157, "beta": 104.79}, "sites": [["Sn", "2a", 0.1947, 0, 0.289], ["I", "2a", 0.1966, 0.3885, 0.358], ["I", "2a", 0.4115, 0.619, 0.0592], ["O", "2a", 0.0512, 0.8741, 0.4869], ["O", "2a", 0.1393, 0.5667, 0.2856], ["O", "2a", 0.1402, 0.607, 0.8092], ["O", "2a", 0.3463, 0.1349, 0.1058], ["O", "2a", 0.4628, 0.4025, 0.6116], ["O", "2a", 0.4769, 0.4412, 0.1241], ["F", "2a", 0.0978, 0.8634, 0.0479], ["F", "2a", 0.2931, 0.1363, 0.5338]], "relaxed_in": "r²SCAN+rVV10", "starting_structure": "a measured one from the Crystallography Open Database"}}, "values": {"exfoliation_energy_meV_per_Å2": 29.0, "exfoliation_energy_meV_per_atom": 85, "layer_band_gap_eV": 4.17, "layer_gap_is_direct": null, "layer_least_direct_gap_eV": 4.2, "layer_least_direct_gap_at": "k = (0, 0.5)", "layer_band_gap_hse06_eV": 5.1, "layer_band_gap_with_spin_orbit_eV": 4.13, "layer_ionisation_energy_eV": 7.63, "layer_electron_affinity_eV": 3.46, "layer_magnetic_order": "none", "layer_thickness_between_outermost_nuclei_Å": 2.6, "layer_strain_when_freed_percent": {"least": -1.3, "greatest": 0.8}, "layer_spacing_in_the_crystal_Å": 4.93, "shortest_contact_between_layers_Å": 2.71}, "ground_state": {"method": "r²SCAN+rVV10", "program": "dft", "energy_above_hull_meV_per_atom": 0, "magnetic_order": "none"}, "notes_on_the_results": {"notes": ["The layer's gap comes out indirect, with its valence top at k = (0.5, 0) and its conduction bottom at k = (0, 0.5), but by under 0.1 eV, too little for the method to settle.", "In HSE06, by the DFT code, at the same positions and without spin–orbit coupling, the layer's gap is 5.10 eV, direct or nearly so. The crystal's gap in HSE06 is 4.97 eV.", "In the DFT code's r²SCAN+rVV10, the layer's gap is 4.13 eV with spin–orbit coupling and 4.17 eV without."]}, "run_times": {"this_property": ["r²SCAN+rVV10 single point, 10 runs (22 atoms, 60 k-points): 10 to 16 s each on 16 vCPUs (AMD EPYC), summing to 2.2 min.", "r²SCAN+rVV10 single point, 3 runs (11 atoms, cell with vacuum): from 12 s (16 k-points) to 15 s (20 k-points) on 4 vCPUs (AMD EPYC), summing to 42 s.", "r²SCAN+rVV10 relaxation in a fixed cell, 5 runs (11 atoms, 20 k-points, cell with vacuum): from 9 s (7 steps) to 18 s (6 steps) on 16 vCPUs (AMD EPYC), summing to 59 s.", "r²SCAN+rVV10 single point with band energies, 4 runs (11 atoms, 20 k-points, cell with vacuum): from 14 s (bands at 69 k-points) to 17 s (bands at 75 k-points) on 16 vCPUs (AMD EPYC), summing to 62 s.", "HSE06 single point with band energies, 2 runs: 16 s (11 atoms, 12 k-points, bands at 5 k-points, cell with vacuum) and 24 s (22 atoms, 18 k-points, bands at 4 k-points) on 16 vCPUs (AMD EPYC).", "r²SCAN+rVV10+SOC single point with band energies (11 atoms, 16 k-points, bands at 13 k-points, cell with vacuum): 14 s on 16 vCPUs (AMD EPYC).", "Together these used 85 vCPU-minutes."]}}